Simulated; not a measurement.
{"formula": "Li2BaSiS4", "space_group": "I-42m", "property": "effective masses", "method": {"name": "r²SCAN without spin–orbit coupling or phonons, as the bare bands' conductivity masses, averaged over each edge's carriers at 300 K", "program": "The DFT code and BoltzTraP2 26.3.1", "known_error": "In our tests against HSE06 with spin–orbit coupling, r²SCAN's mean masses were 8% off for the electrons of 12 semiconductors and 13% off for the holes of nine, which were mostly too light."}, "notes": ["A carrier's mass is the harmonic mean over directions.", "The distance to the next band is the least at one k-point, among the states within 0.1 eV of the edge.", "Coordinates of k are in the reciprocal axes of the conventional cell.", "The remaining notes are on the crystal's structure and ground state.", "The gap in r²SCAN is typically 20 to 30% too narrow, by our tests."], "structure": {"cell": {"a": 6.603, "c": 8.078}, "sites": [["Li", "4d", 0, 0.5, 0.25], ["Ba", "2a", 0, 0, 0], ["Si", "2b", 0, 0, 0.5], ["S", "8i", 0.1863, 0.1863, 0.3471]], "relaxed_in": "r²SCAN", "starting_structure": "a calculated one, made by putting other elements into a structure from the Materials Project or the Crystallography Open Database and relaxing it with the learned potential PET-OMat"}, "values": {"electron_mass_mₑ": 0.45, "electron_masses_by_direction_mₑ": {"in the ab plane": 0.49, "along c": 0.4}, "electron_density_of_states_mass_mₑ": 0.45, "effective_density_of_conduction_states_at_300_K_per_cm3": 7.6e+18, "conduction_bottom_at": "zone-boundary point k = (0, 0, 1)", "distance_to_the_next_conduction_band_eV": 1.46, "hole_mass_mₑ": 1.1, "hole_masses_by_direction_mₑ": {"in the ab plane": 1.0, "along c": 1.2}, "hole_density_of_states_mass_mₑ": 1.0, "effective_density_of_valence_states_at_300_K_per_cm3": 2.5e+19, "valence_top_at": "zone-boundary point k = (0, 0, 1)", "distance_to_the_next_valence_band_eV": 0.31}, "ground_state": {"method": "r²SCAN", "program": "dft", "energy_above_hull_meV_per_atom": 0, "magnetic_order": "none"}, "run_times": {"this_property": ["r²SCAN single point with band energies, 4 runs (8 atoms, 75 k-points): from 5 s (bands at 40 k-points) to 15 s (bands at 125 k-points) on 4 vCPUs (AMD EPYC), summing to 37 s.", "r²SCAN single point with band energies, 2 runs (8 atoms, 75 k-points, bands at 320 k-points): 9 to 11 s each on 16 vCPUs (AMD EPYC).", "BoltzTraP2, band interpolation and Boltzmann transport (8 atoms, 4 bands, 222 irreducible k-points): 11 s on 4 vCPUs (AMD EPYC).", "Together these used 8.5 vCPU-minutes."]}}